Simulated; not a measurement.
{"formula": "Hg3Se2S", "space_group": "Cmc2_1", "property": "electronic permittivity and Born charges", "method": {"name": "HSE06 perturbation theory, with the ions held, on the structure from r²SCAN+rVV10", "program": "dft", "known_error": "In our tests of HSE06 on 19 crystals without moments, the electronic permittivity was typically 2% from the measured one, and at worst 35% too low."}, "notes": ["HSE06, or a U, can also open a gap in a crystal that is really a metal, and an insulator's response then doesn't apply to it."], "caution": "The crystal's structure or ground state is in some doubt; see the notes after the results.", "structure": {"cell": {"a": 12.867, "b": 7.407, "c": 7.009}, "sites": [["Hg", "4a", 0, 0.1567, 0], ["Hg", "8b", 0.1621, 0.3294, 0.4802], ["Se", "8b", 0.1648, 0.3302, 0.8613], ["S", "4a", 0, 0.1639, 0.3638]], "relaxed_in": "r²SCAN+rVV10", "starting_structure": "a calculated one from the Alexandria database"}, "values": {"electronic_permittivity": null, "refractive_index": null, "principal_refractive_indices": null, "birefringence": null, "reflectance_below_the_gap": null, "electronic_polarisability_Å3_per_formula_unit": null, "electronic_permittivity_tensor": null, "born_charges_e": null}, "ground_state": {"method": "r²SCAN+rVV10", "program": "dft", "energy_above_hull_meV_per_atom": 35, "magnetic_order": "none"}, "notes_on_the_results": {"notes": ["No permittivity is given. The response's own run in HSE06 ended with no gap, or almost none. It had only one start, so its state needn't be the lowest.", "The crystal has no gap in r²SCAN+rVV10, and a separate run found one of 0.07 eV in HSE06. Band gap in HSE06, with spin–orbit coupling: none, or under 0.05 eV, against 0.07 eV without it.", "The remaining notes are on the crystal's structure and ground state.", "The ground state's bands, in r²SCAN+rVV10, touch or overlap only slightly, and that functional can close a real gap."]}, "run_times": {"this_property": ["HSE06 single point (12 atoms, 3×3×3 k-mesh): 38 s on 16 vCPUs (Intel Xeon)."]}}